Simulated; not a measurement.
{"film": "amorphous In–W–Zn oxide (In:W:Zn = 3:1:2)", "defect": "an oxygen vacancy", "series": "Oxygen vacancies in amorphous In–W–Zn oxide (In:W:Zn = 3:1:2), from site to site", "method": "Plane-wave PAW DFT in our DFT code, at the one k-point (¼, ¼, ¼) and at the film's own fixed lattice. r²SCAN found the structures, with the middle of a smooth cutoff at 330 eV in the searches and then at 540 eV. HSE06, DD-PBE0 and HISS are single points at those structures, at 510 eV. DD-PBE0 has 1/ε∞ = 0.254 of exact exchange, by the film's calculated ε∞, and HISS is a double range-separated hybrid. An even number of electrons was relaxed without spin, and then tested for a lower magnetic state in r²SCAN, but in the hybrids' single points only at saddles with a narrow gap, and where W has about a fifth or more of r²SCAN's highest filled level. \"HSE06, relaxed\" is no single point, but has each structure converged again in HSE06. At each charge DFT relaxed starting structures about the site, and for a full shell that stayed there a learned potential proposed more. The lowest form at the site was taken, which needn't be the lowest in the cell. Where hops were searched, it then settled, step by step, into any lower minimum that it reaches with its electrons kept, either over less than 0.2 eV or, if that minimum is no hop away, by a way no higher than its lowest hop. Values are for the settled form unless they say otherwise. No search was made for single electrons on one or two W ions, which r²SCAN may not hold. A vacancy lies at that O site of the perfect film which is left over when all O are matched to those by the least movement, so it can move while trapped electrons stay on some of the same metals. An ionised one often settles at another site, and its main level then includes that move. Annealing, which wasn't done, would let an ionised one find lower sites and the glass close up further about it, and so raise its levels. Where no other start held two electrons, some moved metals or an O by 1 to 3 Å to make room for them, and how fast such a form arises is unknown. A formation energy has the Fermi level at the conduction edge, counts O from ½O₂ and H from ½H₂ at rest, and has Kumagai and Oba's correction for a charge's images. A level (q/q′) is the Fermi level at which those charges tie. Levels are counted from the same method's conduction edge in the perfect cell, with its atoms at rest, so a negative one is in the gap and a positive one in the band. That edge is at Γ, from a 2×2×2 mesh. Electrons that spread over more than a quarter of the atoms are the band's, and give no value. Atoms' shares and charges, lengths and harmonic wavenumbers are r²SCAN's. A free energy adds the ideal gas and three modes for each atom that comes or goes, and no other change in the film's vibrations or edges. To see whether the glass itself had relaxed, each full shell's form was undone, with any missing O put back in the best of up to 25 holes. A form one hop away wasn't, and may include such a gain. It's the end of one of the lowest few hops, and others may end lower. A metal counts as bonded to O and to H within 2.65 and 2.45 Å for In, 2.55 and 2.25 Å for W and 2.5 and 2.25 Å for Zn. A bond to O is broken or made if it passes that by 0.15 Å on both sides. Coordinates are in Å from the O, the vacant site, the H or the middle of two H.", "film's_making": "The film is modelled by 6 cubic and periodic cells of 155 atoms, with no surface and no hydrogen of their own. They're fully oxidised (In at +3, W at +6, Zn at +2), so no cation dopes them, and they have no carriers. A learned potential cooled each from a melt, at 30 K/ps from 1,900 to 700 K, at no pressure. Its cations began mixed at random, and cells so small can't show whether they would separate. r²SCAN relaxed the cells to zero pressure, though a cube keeps a shear stress, mostly of 1 to 2 GPa, and aged them: it put a vacancy (neutral, and +2) or a proton at each O, or a hydride beside each metal atom, relaxed, undid that and relaxed again, and kept forms that were over 0.04 eV lower with no O–O or metal–metal bond. A wider search can still find lower ones. A sputtered or ALD film isn't made so, and its structure may differ.", "known_errors": "A random sample of defects was repeated, across some tens of amorphous oxides of In or Sn with various other cations. At the same structures, 34 r²SCAN levels differed in VASP by 0.03 eV, and 70 formation energies by 0.05 (root mean squares; 2 and 4% of the gap). From each method's conduction edge, 136 levels lay on average 0.53 eV higher in r²SCAN than in the RPA with G₀W₀'s edge, and 0.38 higher in HSE06 (20 and 14% of G₀W₀'s gap). DD-PBE0's and HISS's differed from the RPA's by 2 and 4% of it (root mean squares), though their gaps are 19 and 23% wider. None of those was a one-electron level, or that of a hydroxyl's own search. The following tests are of the same methods in amorphous In–Ga–Zn oxides, and not in this film. At 34 sites r²SCAN's search was repeated with twice the effort and another seed. Of their 60 forms, 49 kept their energy within 0.05 eV. Seven came out lower, by up to 0.4 eV (about 30% of r²SCAN's gap), and four higher, by up to 0.75. Forms in five compositions were relaxed again in cells eight times as large, in r²SCAN at the lower cutoff and with no new search. Some bare vacancies then gave their electrons to the band, and fell by 0.4 to 1.5 eV (30% of r²SCAN's gap or more), so the small cell can hold forms that a film wouldn't. They were all three neutral ones whose filled level lay within 0.3 eV of the conduction edge, three of 13 from there to 0.7, and seven of nine at +1 within 0.6, but none of 13 deeper forms. With electrons kept at the defect, 39 levels moved by 0.05 eV (root mean square; 4% of that gap), and 81 formation energies by 0.06, but 20 others, in which more than five atoms move over 0.5 Å, by 0.18 (15%). Where the ionised vacancy barely stays at its site, how far it settles depends on the search. ", "lab_check": "Nothing that this method gives for defects in this film has been checked against measurements. Against six measured amorphous oxides with Sn or Mg, HSE06's gaps were on average 31% too narrow, and HISS's and DD-PBE0's 12 and 15% off (root mean squares). What follows is of the same method in oxides of In, Ga and Zn alone. We found no measured thermodynamic level or formation energy of this defect in an amorphous film, so those and their trends with composition are unchecked. In crystalline ZnO, each method makes the vacancy deep, with no stable +1 charge, as is observed. Its filled level's depth there was 32% (1.0 eV) less than its absorption peak's energy in HSE06, which misses our bar of 0.8 eV, and 9 to 11% less in DD-PBE0 and HISS. With no bar set, 53 neutral vacancies' filled levels in amorphous InGaZnO₄ were compared with the mean optical depths of states in two sorts of transistor, which were put down to vacancies only by comparison with DFT. On average HSE06's were 17 and 31% too shallow, DD-PBE0's 36 and 13% too deep, and HISS's within 15%. HSE06's gap of amorphous InGaZnO₄ is 21% under measured ones, and DD-PBE0's and HISS's are 8 to 9% over.", "cell": {"atoms": "In30 W10 Zn20 O95", "side_Å": 12.61, "film's_density_g/cm³": 6.67}, "site": "cell 3, site 70 (In2W), an O that was chosen at random, apart from its cell's others", "that_O_in_the_perfect_film": {"its_metals_(and_how_many_O_each_has)": "W at 1.87 Å (6 O), In at 2.21 Å (6 O), In at 2.38 Å (5 O)", "Bader_charge_e": -1.22, "electron's_potential_energy_over_the_mean_at_O_eV": -0.7, "atoms_within_3.5_Å_xyz": "O 0.00 0.00 0.00; W 0.38 0.66 1.71; In 1.17 -0.62 -1.77; In -1.94 0.64 -1.22; O -1.48 0.63 2.18; O 2.35 0.70 1.27; O -0.53 0.31 -2.69; O -2.52 -1.10 -0.32; O 0.86 -0.91 2.52; In -1.15 -2.57 0.03; O 0.33 2.53 1.45; O 0.00 -2.49 -1.76; O 1.30 2.27 -1.56; O -2.06 2.49 -0.39; In -0.14 3.31 -0.57"}, "cell's_gap_eV": {"r²SCAN": 1.84, "HSE06": 2.94, "DD-PBE0": 3.7, "HISS": 3.83, "HSE06, relaxed": 3.01}, "calculated_static_permittivity_in_the_correction": 18.7, "charges": [{"charge": "+2", "starting_structures": "23, of which 23 went to another place or bonding", "has_settled_at_another_O_site": {"its_metals_(and_how_many_O_each_has)": "In at 2.07 Å (6 O), Zn at 2.14 Å (5 O), In at 2.24 Å (6 O), In at 2.30 Å (5 O)", "Bader_charge_e": -1.26, "electron's_potential_energy_over_the_mean_at_O_eV": 0.49}, "from_the_chosen_site_Å": 6.64, "film's_change": {"furthest_move": "O by 3.22 Å", "move_over_0.5_Å": "8 O, 1 Zn and 1 In", "bonds_broken": "8 In–O and 3 Zn–O", "bonds_made": "5 In–O, 1 W–O and 2 Zn–O"}, "atoms_within_3.5_Å_xyz": "O -1.38 -1.31 0.40; O -1.08 1.74 -0.30; O 2.07 -0.56 -0.04; Zn 1.01 -1.94 -0.70; In 1.51 0.12 1.85; In -2.30 0.51 0.99; In -0.63 0.91 -2.31; O 0.15 -1.09 -2.34; O 0.49 2.04 1.78; In 2.77 0.63 -1.64; O 2.51 2.20 -0.19; O 0.44 -3.30 0.64; O 1.09 -1.70 2.80; W -1.36 -3.13 0.67; O 1.26 1.83 -2.69; W -0.43 3.40 0.68", "formation_energy_eV": {"r²SCAN": 2.91, "HSE06": 3.08, "DD-PBE0": 3.78, "HISS": 3.97, "HSE06, relaxed": 3.09}, "of_which_the_images'_correction_in_r²SCAN_eV": 0.24, "a_lower_form_one_hop_away": {"hop": "the vacancy moves", "barrier_in_r²SCAN_eV": 0.21, "formation_energy_eV": {"r²SCAN": 2.47, "HSE06": 2.62, "DD-PBE0": 3.32, "HISS": 3.47, "HSE06, relaxed": 2.67}}}, {"charge": "+1", "starting_structures": "5, of which 5 gave electrons to the conduction band", "no_form": "r²SCAN found none here, and the hybrids weren't tried."}, {"charge": "0", "starting_structures": "34, of which 9 gave electrons to the conduction band and 2 went to another place or bonding", "trapped_electrons": {"of_the_highest_filled_level": "In with 4 O has 33% (and gains 0.89 e), In with 4 O has 6% (and gains 0.17 e), Zn with 4 O has 5% (and gains 0.07 e)", "closest_of_those_metals": "In–Zn at 2.96 Å, against 3.15 in the perfect film"}, "has_settled_at_another_O_site": {"its_metals_(and_how_many_O_each_has)": "Zn at 2.00 Å (4 O), In at 2.03 Å (5 O), In at 2.12 Å (6 O)", "Bader_charge_e": -1.26, "electron's_potential_energy_over_the_mean_at_O_eV": 0.6}, "from_the_chosen_site_Å": 3.05, "film's_change": {"furthest_move": "O by 3.03 Å", "move_over_0.5_Å": "3 O and 1 Zn", "bonds_broken": "3 In–O and 2 Zn–O", "bonds_made": "4 In–O and 1 W–O"}, "atoms_within_3.5_Å_xyz": "In -1.15 0.94 0.69; In 1.74 -0.34 1.25; Zn 0.16 1.45 -1.91; O 1.55 -1.83 -0.14; O -0.95 0.03 -2.63; O -1.83 -1.92 -1.08; In -0.20 -2.91 -0.18; O -1.27 -2.21 1.60; O 1.13 2.75 -0.81; O 1.92 1.49 2.07; O -0.87 0.26 3.06; O 1.89 0.82 -2.73; O -2.14 2.63 -0.49; O -0.77 2.85 1.76; O -3.22 0.34 1.18; O 1.08 -1.56 2.89", "trapped_electrons'_Kohn–Sham_level_eV": {"r²SCAN": -1.08, "HSE06": -1.65, "DD-PBE0": -2.35, "HISS": -2.09, "HSE06, relaxed": -1.68}, "formation_energy_eV": {"r²SCAN": 3.01, "HSE06": 2.82, "DD-PBE0": 2.84, "HISS": 3.25, "HSE06, relaxed": 2.81}, "formation_energy_at_the_chosen_site,_before_it_settles_eV": {"r²SCAN": 4.26, "HSE06": 4.0, "DD-PBE0": 4.03, "HISS": 4.38, "HSE06, relaxed": 4.01}}], "level_(+2/0)_from_the_conduction_edge_eV": {"r²SCAN": 0.05, "HSE06": -0.13, "DD-PBE0": -0.47, "HISS": -0.36, "HSE06, relaxed": -0.14}, "that_level_with_the_lower_forms_one_hop_away_eV": {"r²SCAN": 0.27, "HSE06": 0.1, "DD-PBE0": -0.24, "HISS": -0.11, "HSE06, relaxed": 0.07}, "stable_charge_at_the_conduction_edge,_before_any_hop": {"r²SCAN": "+2", "HSE06": "0", "DD-PBE0": "0", "HISS": "0", "HSE06, relaxed": "0"}, "those_methods_agree_on_it": false, "notes": ["At charge 0, the film doesn't go back once the defect is undone, but in r²SCAN stays 0.05 eV over where it began.", "In HSE06 and relaxed HSE06, the other charge is the stable one after that hop."], "note_on_the_runs": "A run of rough relaxations has up to four, with the time of all and the steps of the longest.", "run_times": ["rough r²SCAN relaxations of a search, in our DFT code, 57 runs (154 to 155 atoms): 81 to 3,529 s each on 4 vCPUs (AMD EPYC, Intel Xeon).", "relaxations with a learned potential, and not DFT (154 atoms): 4 s on one shared H100.", "r²SCAN relaxation and single point, in our DFT code, 5 runs (154 to 155 atoms): 223 to 576 s each on 8 vCPUs (AMD EPYC, Intel Xeon).", "single points in HSE06, DD-PBE0, HISS, with the search for lower states, in our DFT code, 4 runs (154 to 155 atoms): 41 to 57 s each on one H100.", "HSE06 relaxation and single point, in our DFT code, 4 runs (154 to 155 atoms): 24 to 34 s each on one H100.", "the molecule O₂ in each method, in our DFT code (2 atoms): 59 s on one H200.", "r²SCAN force constants by finite differences, in our DFT code (155 atoms): 351 s on 8 vCPUs (Intel Xeon).", "single points in r²SCAN, HSE06, DD-PBE0, HISS, with the search for lower states, in our DFT code (155 atoms): 117 s on one H100.", "single points in HSE06, with the search for lower states, in our DFT code (155 atoms): 39 s on one H100."]}